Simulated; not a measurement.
{"formula": "MgCoB", "space_group": "P4/nmm", "property": "plasma frequency and Fermi velocity", "method": {"name": "r²SCAN", "program": "The DFT code and BoltzTraP2 26.3.1", "known_error": "In our tests on 28 metals, its plasma frequencies missed the measured ones by 13% in the median and were mostly too high, most of all in the magnets Fe and FeSn, at 1.7 and 2.6 times the measured."}, "notes": ["BoltzTraP2 interpolated the bands from 252 irreducible k-points. The sums over the Fermi surface are at 300 K, without spin–orbit coupling. The plasma frequency is Drude's, unscreened. All electrons are taken to have one mean free path λ, which isn't calculated. Correlations that make electrons heavier are left out.", "The remaining notes are on the crystal's structure and ground state.", "r²SCAN puts the magnetic metals Cr, Fe and Co too low in energy beside many of their compounds, so one that has been made can seem unstable, most of all where that element is among its competing phases."], "values": {"plasma_frequency_eV": 3.99, "rms_fermi_velocity_1e5_m_per_s": 5.79, "resistivity_times_mean_free_path_1e-16_ohm_m2": 19.4, "lowest_plasma_frequency_eV": 3.0, "highest_plasma_frequency_eV": 4.41, "resistivity_times_mean_free_path_along_best_axis_1e-16_ohm_m2": 17.0, "resistivity_times_mean_free_path_along_worst_axis_1e-16_ohm_m2": 27.1}, "structure": {"origin_choice": 2, "cell": {"a": 3.501, "c": 5.647}, "sites": [["Mg", "2c", 0.25, 0.25, 0.3416], ["Co", "2a", 0.75, 0.25, 0], ["B", "2c", 0.25, 0.25, 0.826]], "relaxed_in": "r²SCAN", "starting_structure": "a calculated one from the Alexandria database"}, "ground_state": {"method": "r²SCAN", "program": "dft", "energy_above_hull_meV_per_atom": 56, "magnetic_order": "none"}, "notes_on_the_results": {"notes": ["The plasma frequency is 4.41 eV in the ab plane and 3.00 along c, with a root mean square of 3.99. On their own k-mesh, these sums have 0.21 states per eV and atom at the Fermi level.", "The resistivity times λ is 17.0 × 10⁻¹⁶ Ω m² in the ab plane and 27.1 along c, with a harmonic mean of 19.4.", "The remaining notes are on the crystal's structure and ground state.", "The crystal lies 56 meV per atom above another structure of this formula, one from our own calculations in space group P2_1/c."]}, "run_times": {"this_property": ["r²SCAN single point with band energies, 3 runs (6 atoms, 640 k-points): from 4 s (bands at 252 k-points) to 11 s (bands at 320 k-points) on 4 vCPUs (AMD EPYC), summing to 22 s.", "BoltzTraP2, band interpolation and Boltzmann transport, 2 runs (6 atoms, 5 bands): 8 s (252 irreducible k-points) and 9 s (115 irreducible k-points) on 4 vCPUs (AMD EPYC).", "Together these used 2.6 vCPU-minutes."]}}